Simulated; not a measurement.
{"property": "binding energies and charge levels of a defect pair", "host": "β-Ga₂O₃", "formula": "Ga2O3", "space_group": "C2/m", "defect": "Be on a site of Ga next to C on a site of O", "symbol": "Be_Ga–C_O", "method": "The defects' values and the gaps are calculated by DFT, and not measured. The main ones are the hybrid HSE06's, with PBE0's and r²SCAN's beside them where those were obtained. The program is the DFT code, a plane-wave PAW code, at 420 eV, with one mean-value k-point in each supercell. In every functional the cell is held at r²SCAN's lattice, and the host's sites and the distances between them are r²SCAN's. At each charge r²SCAN relaxed many starts in the small cell (sites, bonds made or broken, spins and random moves), and the best of those in the main cell. HSE06 then relaxed the best few at the charges that might be stable, with further starts where a carrier might settle on one atom. PBE0, whose gap is wider, relaxed HSE06's lowest states again. Charged cells have Kumagai and Oba's correction (Phys. Rev. B 89, 195205), by our own code, with the static permittivity. Band edges are the perfect crystal's in the same functional, a hybrid's from a coarse mesh plus r²SCAN's change to a fine one, and they aren't shifted to the measured gap. As a check of the size, r²SCAN's lowest structures were relaxed again in the large cell. There is no spin–orbit coupling, dispersion term or vibrational energy. Each run's spin is collinear and fixed. Open shells with no net spin were tried only on dangling bonds in a covalent crystal, or where some moments had turned over by themselves. Holes on separate anions were mostly tried only with parallel spins, so their net spin is undecided.", "known_error": "Against 60 measured levels of pairs, most of them in Si and none a deep one in an oxide, this method's HSE06 missed by 0.09 eV on average and by at most 0.42, so close levels or spins may be in the wrong order, and 14 of the 60 came out metastable or at or beyond a band's edge. Against 18 measured binding energies HSE06 missed by 0.21 eV on average and by at most 0.74, nearly always binding too strongly. Other functionals' values weren't checked against measurements. Levels in wide-gap oxides and nitrides are probably less sure, since they move with the share of exact exchange. The large cell moved about 95% of r²SCAN's levels and bindings by 0.09 eV or less, though it tends to move a layered host's further. Searching 61 defects again, with three times the random moves, found a lower state in HSE06 for 5 of them, by 0.2 to 0.5 eV, and at 7 of 183 stable charges.", "definitions": "The two parts are nearest neighbours of their kinds of site, except where an atom has left its site and joins them, and an interstitial lies beside its partner or on an atom beside it. A binding energy is the separate parts' energy less the pair's, so it's positive where they attract. At a fixed charge the parts share it in the cheapest way that their counted states allow, which may leave a hole (h⁺) or an electron (e⁻) to the crystal. At a given Fermi level each has its own stable charge, and electrons come and go at that level. A neutral defect is the lowest of its neutral state and its charged ones with their carriers given to the crystal, at the band's edge or self-trapped. Each charge has the lowest sites, shape and spin that were found for it, so a level may join states on unlike sites. Levels are thermodynamic. Stable charges, structures and unlabelled values are HSE06's. A level at or just beyond an edge is of a localised state, and may lie inside the real gap, above all where HSE06's is too narrow. Another functional's values are for the same charges, from its own valence band, and may lie outside its own gap. They're left out where no such state was obtained in it, or its lowest isn't counted. A state isn't counted if a carrier has over 30% of its weight spread on the far half of the atoms, so shallow, hydrogen-like levels are missing, and such a donor or acceptor shows as charged across the gap. Nor is one in which the host breaks down at an extreme charge, by joining its anions with more holes than the parts bring or by further atoms leaving their sites, though most that have a milder charge's shape do count, as do most pairs with v_O at +2. Such states weren't searched in full. A state's energy is its cell's less the perfect cell's, with its electrons exchanged at the valence band's top and no reservoir for its atoms. Its nearest atoms are in Å from its middle. An atom's moment is the spin in its share of the cell, which can be a neighbour's dangling bond's. A small v is a vacancy.", "notes_with_values_in_HSE06_unless_they_name_another_method": ["Some of these results are doubtful; see the notes after them."], "band_gap_eV": {"HSE06": 4.18, "PBE0": 4.9, "r2SCAN": 3.03}, "binding_energies": {"at_fixed_charge": [{"reaction": "Be_Ga(+1) + C_O(+4) → Be_Ga–C_O(+5)", "doubt": "Undecided, since in HSE06 it would move by -1.5 eV with the rearranged states that aren't counted.", "binding_eV": {"HSE06": 4.95, "PBE0": 4.95, "r2SCAN": 4.48, "r2SCAN_in_the_large_cell": 4.38}}, {"reaction": "Be_Ga(-1) + C_O(+4) → Be_Ga–C_O(+3)", "binding_eV": {"HSE06": 2.31, "PBE0": 2.31, "r2SCAN": 2.35, "r2SCAN_in_the_large_cell": 2.31}}, {"reaction": "Be_Ga(-1) + C_O(+2) → Be_Ga–C_O(+1)", "binding_eV": {"HSE06": 1.08, "PBE0": 1.08, "r2SCAN": 1.01, "r2SCAN_in_the_large_cell": 0.97}}, {"reaction": "Be_Ga(-1) + C_O(0) → Be_Ga–C_O(-1)", "binding_eV": {"HSE06": -0.77, "PBE0": -0.77, "r2SCAN": -0.74, "r2SCAN_in_the_large_cell": -0.76}}, {"reaction": "Be_Ga(-1) + C_O(-1) → Be_Ga–C_O(-2)", "binding_eV": {"HSE06": -1.22, "PBE0": -1.23, "r2SCAN": -1.24, "r2SCAN_in_the_large_cell": -1.25}}], "by_fermi_level_in_HSE06": [{"fermi_level": "the host's own trapped hole's", "reaction": "Be_Ga(+1) + C_O(+5) + e⁻ → Be_Ga–C_O(+5)", "doubt": "Undecided, since in HSE06 it would move by -3.3 eV with the rearranged states that aren't counted.", "binding_eV": {"HSE06": 4.67}}, {"fermi_level": "mid-gap", "reaction": "Be_Ga(-1) + C_O(+4) → Be_Ga–C_O(+5) + 2 e⁻", "binding_eV": {"HSE06": 2.52}}, {"fermi_level": "the conduction band's bottom", "reaction": "Be_Ga(-1) + C_O(-2) → Be_Ga–C_O(-2) + e⁻", "binding_eV": {"HSE06": -1.44}}], "between_neutral_defects_in_HSE06": {"binding_eV": {"HSE06": 1.12}, "with_their_carriers_in_the_crystal": []}}, "stable_charges_in_HSE06": [5, 3, 1, -1, -2], "charge_transition_levels": [{"transition": "(+5/+3)", "above_valence_band_eV": {"HSE06": 2.2, "PBE0": 2.58, "r2SCAN": 1.21, "r2SCAN_in_the_large_cell": 1.19}, "below_conduction_band_in_HSE06_eV": 1.99}, {"transition": "(+3/+1)", "above_valence_band_eV": {"HSE06": 2.94, "PBE0": 3.33, "r2SCAN": 1.98, "r2SCAN_in_the_large_cell": 1.99}, "below_conduction_band_in_HSE06_eV": 1.24}, {"transition": "(+1/-1)", "above_valence_band_eV": {"HSE06": 3.2, "PBE0": 3.58, "r2SCAN": 2.25, "r2SCAN_in_the_large_cell": 2.23}, "below_conduction_band_in_HSE06_eV": 0.99}, {"transition": "(-1/-2)", "above_valence_band_eV": {"HSE06": 4.14, "PBE0": 4.52, "r2SCAN": 3.1, "r2SCAN_in_the_large_cell": 3.13}, "below_conduction_band_in_HSE06_eV": 0.04}], "levels_of_metastable_charges_between": [{"transition": "(+5/+4)", "above_valence_band_eV": {"HSE06": 2.94, "r2SCAN": 1.98}, "below_conduction_band_in_HSE06_eV": 1.24}, {"transition": "(+4/+3)", "above_valence_band_eV": {"HSE06": 1.45, "r2SCAN": 0.44}, "below_conduction_band_in_HSE06_eV": 2.73}, {"transition": "(+3/+2)", "above_valence_band_eV": {"HSE06": 3.34, "r2SCAN": 2.38}, "below_conduction_band_in_HSE06_eV": 0.84}, {"transition": "(+2/+1)", "above_valence_band_eV": {"HSE06": 2.54, "r2SCAN": 1.59}, "below_conduction_band_in_HSE06_eV": 1.64}, {"transition": "(+1/0)", "above_valence_band_eV": {"HSE06": 3.3, "r2SCAN": 2.26}, "below_conduction_band_in_HSE06_eV": 0.88}, {"transition": "(0/-1)", "above_valence_band_eV": {"HSE06": 3.09, "r2SCAN": 2.24}, "below_conduction_band_in_HSE06_eV": 1.09}], "parts_alone": {"Be_Ga": {"stable_charges_in_HSE06": [1, 0, -1], "charge_transition_levels": [{"transition": "(+1/0)", "above_valence_band_eV": {"HSE06": 0.55, "PBE0": 0.94, "r2SCAN": -0.1, "r2SCAN_in_the_large_cell": -0.08}, "below_conduction_band_in_HSE06_eV": 3.63}, {"transition": "(0/-1)", "above_valence_band_eV": {"HSE06": 1.2, "PBE0": 1.59, "r2SCAN": 0.4, "r2SCAN_in_the_large_cell": 0.39}, "below_conduction_band_in_HSE06_eV": 2.99}]}, "C_O": {"stable_charges_in_HSE06": [5, 4, 0, -1, -2], "charge_transition_levels": [{"transition": "(+5/+4)", "above_valence_band_eV": {"HSE06": 0.52, "PBE0": 0.91, "r2SCAN": -0.32, "r2SCAN_in_the_large_cell": -0.35}, "below_conduction_band_in_HSE06_eV": 3.66}, {"transition": "(+4/0)", "above_valence_band_eV": {"HSE06": 2.3, "PBE0": 2.68, "r2SCAN": 1.34, "r2SCAN_in_the_large_cell": 1.34}, "below_conduction_band_in_HSE06_eV": 1.89}, {"transition": "(0/-1)", "above_valence_band_eV": {"HSE06": 3.69, "PBE0": 4.07, "r2SCAN": 2.6, "r2SCAN_in_the_large_cell": 2.63}, "below_conduction_band_in_HSE06_eV": 0.49}, {"transition": "(-1/-2)", "above_valence_band_eV": {"HSE06": 3.96, "PBE0": 4.36, "r2SCAN": 3.24, "r2SCAN_in_the_large_cell": 3.24}, "below_conduction_band_in_HSE06_eV": 0.22}], "levels_of_metastable_charges_between": [{"transition": "(+4/+3)", "above_valence_band_eV": {"HSE06": 2.46, "PBE0": 2.84, "r2SCAN": 1.39, "r2SCAN_in_the_large_cell": 1.42}, "below_conduction_band_in_HSE06_eV": 1.73}, {"transition": "(+3/+2)", "above_valence_band_eV": {"HSE06": 2.19, "PBE0": 2.58, "r2SCAN": 1.23, "r2SCAN_in_the_large_cell": 1.21}, "below_conduction_band_in_HSE06_eV": 1.99}, {"transition": "(+2/+1)", "above_valence_band_eV": {"HSE06": 2.64, "PBE0": 3.03, "r2SCAN": 1.64, "r2SCAN_in_the_large_cell": 1.64}, "below_conduction_band_in_HSE06_eV": 1.54}, {"transition": "(+1/0)", "above_valence_band_eV": {"HSE06": 1.9, "PBE0": 2.29, "r2SCAN": 1.11, "r2SCAN_in_the_large_cell": 1.1}, "below_conduction_band_in_HSE06_eV": 2.28}]}}, "states": [{"method": "HSE06", "charge": 5, "stable_for_fermi_levels_eV": [0.0, 2.2], "net_spin_μB": 0, "structure": "One C lies 0.62 Å from a 4-fold site of Ga, with 3 O at 1.28 Å. One Be lies between the sites, with 3 O at 1.53 to 1.55 Å and 1 Ga at 2.56 Å. A 3-fold site of O is empty, 2.41 Å from the C and 2.60 Å from the Be. Those two atoms are 2.39 Å apart. Of the host's other atoms, these have drawn together: Ga–O from 3.29 to 2.03 Å. Of the host's other atoms, these have drawn apart: Ga–O from 1.94 to 2.83 Å, Ga–O from 1.94 to 2.81 Å and O–Ga from 1.94 to 2.77 Å.", "energy_eV": {"HSE06": 3997.369}, "of_which_Kumagai_Oba_correction_eV": 2.819, "nearest_atoms": ["C -0.09 1.30 0.34", "Be -1.11 -0.56 -0.77", "O -0.88 0.99 1.29", "O -0.21 0.71 -0.79", "O 0.82 2.20 0.46", "O -0.39 -1.74 -1.41", "O -2.60 -0.61 -0.45", "Ga 3.33 -0.75 0.78", "Ga -0.48 -2.92 -0.02", "Ga -3.25 -0.71 -2.28", "Ga 0.05 3.92 0.12", "O 0.63 -0.73 3.01", "Ga 0.20 -0.87 -3.07", "O 3.27 0.75 -0.37"], "next_state_found": {"method": "HSE06", "higher_by_eV": {"HSE06": 0.23}, "net_spin_μB": 0, "structure": "One C lies 0.43 Å from a 4-fold site of Ga, with 3 O at 1.25 to 1.33 Å. One Be lies between the sites, with 4 O at 1.59 to 1.66 Å and 3 Ga at 2.32 to 2.51 Å. A 3-fold site of O is empty, 2.23 Å from the C and 2.73 Å from the Be. Those two atoms are 2.61 Å apart. Of the host's other atoms, these have drawn apart: O–Ga from 1.94 to 2.70 Å and O–Ga from 1.94 to 2.91 Å."}}, {"method": "HSE06", "charge": 4, "stable_for_fermi_levels_eV": null, "net_spin_μB": 1, "structure": "One C lies 0.60 Å from a 4-fold site of Ga, with 3 O at 1.26 to 1.31 Å. One Be lies between the sites, with 4 O at 1.51 to 1.69 Å and 2 Ga at 2.35 to 2.52 Å. A 3-fold site of O is empty, 5.03 Å from the C and 2.96 Å from the Be. Those two atoms are 2.32 Å apart. Of the host's other atoms, these have drawn apart: Ga–O from 1.94 to 2.68 Å and Ga–O from 1.94 to 2.69 Å. Its largest moments, in μB, are 0.50 on Ga.", "energy_eV": {"HSE06": 4000.308}, "of_which_Kumagai_Oba_correction_eV": 1.783}, {"method": "HSE06", "charge": 3, "stable_for_fermi_levels_eV": [2.2, 2.94], "net_spin_μB": 0, "structure": "One Be lies between the sites, with 4 O at 1.56 to 1.79 Å and 2 Ga at 2.51 Å. One C lies between the sites, with 2 O at 1.28 Å and 1 Ga at 2.08 Å. A 6-fold site of Ga is empty, 1.39 Å from the Be and 1.56 Å from the C. A 4-fold site of O is empty, 2.89 Å from the Be and 1.85 Å from the C. The two empty sites are 2.01 Å apart. Those two atoms are 2.95 Å apart. Of the host's other atoms, these have drawn apart: O–Ga from 1.94 to 2.64 Å and Ga–O from 1.94 to 2.64 Å.", "energy_eV": {"HSE06": 4001.759}, "of_which_Kumagai_Oba_correction_eV": 1.011, "nearest_atoms": ["Be -1.51 0.00 0.81", "C 0.66 0.00 -1.18", "O 0.14 1.12 -1.54", "O 0.15 -1.12 -1.54", "O -2.38 0.00 -0.49", "O -0.73 -1.43 1.26", "O -0.74 1.43 1.26", "O -2.79 -0.01 2.07", "Ga 2.72 -0.01 -0.93", "Ga 1.13 1.64 2.05", "Ga 1.13 -1.65 2.06", "O 2.42 -0.01 -2.74", "Ga -2.05 1.60 2.67", "Ga -2.04 -1.61 2.67", "O 0.88 0.00 3.00"], "next_state_found": {"method": "HSE06", "higher_by_eV": {"HSE06": 0.05}, "net_spin_μB": 0, "structure": "One Be lies between the sites, with 4 O at 1.57 to 1.80 Å and 2 Ga at 2.52 Å. One C lies between the sites, with 2 O at 1.28 Å and 1 Ga at 2.15 Å. One O lies between the sites, with 1 C at 1.28 Å, 1 Ga at 1.98 Å and 1 O at 2.18 Å. A 3-fold site of O is empty, 2.93 Å from the Be, 1.49 Å from the C and 1.86 Å from the O. A 6-fold site of Ga is empty, 1.38 Å from the Be, 1.59 Å from the C and 1.69 Å from the O. A 4-fold site of O is empty, 2.88 Å from the Be, 2.30 Å from the C and 1.16 Å from the O. Of the host's other atoms, these have drawn apart: O–Ga from 1.94 to 2.69 Å."}}, {"method": "HSE06", "charge": 2, "stable_for_fermi_levels_eV": null, "net_spin_μB": 1, "structure": "One O lies between the sites, with 1 C at 1.35 Å, 1 Ga at 1.91 Å, 1 Be at 2.10 Å and 1 O at 2.20 Å. One Be lies 0.40 Å from a 4-fold site of Ga, with 3 O at 1.54 to 1.72 Å. One C lies between the sites, with 2 O at 1.35 to 1.39 Å and 1 Ga at 2.02 Å. A 3-fold site of O is empty, 1.76 Å from the O, 3.54 Å from the Be and 1.59 Å from the C. A 4-fold site of O is empty, 1.24 Å from the O, 2.25 Å from the Be and 2.55 Å from the C. The two empty sites are 2.84 Å apart. Its largest moments, in μB, are 0.61 on C and 0.11 on O.", "energy_eV": {"HSE06": 4005.099}, "of_which_Kumagai_Oba_correction_eV": 0.399}, {"method": "HSE06", "charge": 1, "stable_for_fermi_levels_eV": [2.94, 3.2], "net_spin_μB": 0, "structure": "One Be lies 0.78 Å from a 4-fold site of Ga, with 2 O at 1.52 to 1.54 Å and 1 C at 1.69 Å. One C lies between the sites, with 1 O at 1.26 Å, 1 Be at 1.69 Å and 1 Ga at 2.04 Å. A 3-fold site of O is empty, 2.16 Å from the Be and 1.26 Å from the C. Those two atoms are 1.69 Å apart. Of the host's other atoms, these have drawn apart: Ga–O from 1.94 to 2.59 Å.", "energy_eV": {"HSE06": 4007.638}, "of_which_Kumagai_Oba_correction_eV": 0.04, "nearest_atoms": ["Be -0.37 1.05 0.50", "C -0.24 -0.22 -0.60", "O -0.59 0.22 -1.73", "O 0.54 2.24 0.25", "O -1.71 0.82 1.24", "Ga -0.45 -2.23 -0.33", "Ga 2.75 -0.83 0.46", "O 0.06 -0.82 2.67", "O 2.72 0.63 -0.72", "O 0.03 2.20 2.91"], "next_state_found": {"method": "HSE06", "higher_by_eV": {"HSE06": 0.29}, "net_spin_μB": 0, "structure": "One Be lies 0.69 Å from a 4-fold site of Ga, with 3 O at 1.51 to 1.56 Å. One C lies on a 3-fold site of O, with 1 O at 1.27 Å and 2 Ga at 1.94 to 2.04 Å. One O lies 0.89 Å from a 4-fold site of Ga, with 1 C at 1.27 Å, 1 Be at 1.56 Å, 6 O at 2.54 to 3.22 Å and 4 Ga at 2.59 to 3.14 Å. A 3-fold site of O is empty, 2.37 Å from the Be, 2.77 Å from the C and 1.58 Å from the O."}}, {"method": "HSE06", "charge": 0, "stable_for_fermi_levels_eV": null, "net_spin_μB": 1, "structure": "One C lies 0.71 Å from a 3-fold site of O, with 1 O at 1.47 Å and 2 Ga at 1.96 to 1.99 Å. One Be lies on a 4-fold site of Ga, with 3 O at 1.60 to 1.67 Å. Those two atoms are 2.35 Å apart. Its largest moments, in μB, are 0.71 on C.", "energy_eV": {"HSE06": 4010.943}, "of_which_Kumagai_Oba_correction_eV": 0}, {"method": "HSE06", "charge": -1, "stable_for_fermi_levels_eV": [3.2, 4.14], "net_spin_μB": 0, "structure": "One C lies 0.54 Å from a 3-fold site of O, with 1 O at 1.68 Å, 1 Be at 1.82 Å and 2 Ga at 1.93 to 1.97 Å. One Be lies on a 4-fold site of Ga, with 3 O at 1.65 to 1.78 Å and 1 C at 1.82 Å. Those two atoms are 1.82 Å apart.", "energy_eV": {"HSE06": 4014.033}, "of_which_Kumagai_Oba_correction_eV": 0.225, "nearest_atoms": ["C -0.44 -0.72 -0.34", "Be 0.44 0.72 0.34", "O -0.46 2.10 0.17", "O -0.11 -0.83 -1.99", "O 0.84 0.65 2.03", "O 1.82 0.72 -0.78", "Ga 0.42 -2.28 0.39", "Ga -2.39 -0.83 -0.13"]}, {"method": "HSE06", "charge": -2, "stable_for_fermi_levels_eV": [4.14, 4.18], "net_spin_μB": 1, "structure": "One C lies on a 3-fold site of O, with 1 Be at 1.72 Å and 2 Ga at 1.87 to 1.91 Å. One Be lies on a 4-fold site of Ga, with 3 O at 1.65 to 1.90 Å and 1 C at 1.72 Å. Those two atoms are 1.72 Å apart. Its largest moments, in μB, are 0.78 on C.", "energy_eV": {"HSE06": 4018.174}, "of_which_Kumagai_Oba_correction_eV": 0.751, "nearest_atoms": ["C -0.46 -0.71 -0.16", "Be 0.46 0.71 0.16", "O -0.40 2.09 -0.12", "O 0.98 0.69 1.78", "Ga 0.48 -2.31 0.11", "O 1.86 0.68 -1.12", "Ga -2.34 -0.87 -0.40"], "next_state_found": {"method": "HSE06", "higher_by_eV": {"HSE06": 0.25}, "net_spin_μB": 1, "structure": "One Be lies on a 4-fold site of Ga, with 3 O at 1.69 to 1.77 Å and 1 C at 1.77 Å. One C lies on a 3-fold site of O, with 1 Be at 1.77 Å and 2 Ga at 1.94 Å. Those two atoms are 1.77 Å apart. Its largest moments, in μB, are 0.78 on C."}}, {"method": "HSE06", "charge": -3, "stable_for_fermi_levels_eV": null, "net_spin_μB": 0, "structure": "One Be lies on a 4-fold site of Ga, with 3 O at 1.70 to 1.75 Å and 1 C at 1.79 Å. One C lies on a 4-fold site of O, with 1 Be at 1.79 Å and 3 Ga at 1.91 to 1.97 Å. Those two atoms are 1.79 Å apart.", "energy_eV": {"HSE06": 4022.802}, "of_which_Kumagai_Oba_correction_eV": 1.574}], "search": {"charges_tried": [-5, -4, -3, -2, -1, 0, 1, 2, 3, 4, 5, 6, 7], "r2SCAN_relaxations_in_the_small_cell": 793, "r2SCAN_relaxations_in_the_main_cell": 81, "HSE06_relaxations": 32}, "host_crystal": {"lattice": "relaxed in r²SCAN", "primitive_cell_Å": ["0.0000 3.0389 0.0000", "-1.3883 0.0000 5.6397", "6.1273 -1.5195 0.0024"], "atoms_Å": ["Ga 0.7000 0.0000 1.6630", "Ga 4.0390 1.5195 3.9792", "Ga 3.9246 0.0000 1.0480", "Ga 0.8144 1.5195 4.5941", "O 1.1667 0.0000 3.4363", "O 3.5723 1.5195 2.2059", "O 2.0360 0.0000 0.3591", "O 2.7030 1.5195 5.2830", "O 5.0319 0.0000 4.2674", "O -0.2929 1.5195 1.3748"], "static_permittivity_in_r2SCAN_xx_yy_zz": [10.2, 10.4, 12.2], "supercells": {"small": {"atoms": 80, "nearest_image_Å": 9.5}, "main": {"atoms": 170, "nearest_image_Å": 12.6, "matrix": [[-2, -2, -1], [-4, 1, 0], [1, -1, -2]], "k_point": [0.23, -0.188, -0.083]}, "large": {"atoms": 340, "nearest_image_Å": 16.3}}}, "notes_on_the_results": {"notes_with_values_in_HSE06_unless_they_name_another_method": ["Be_Ga–C_O(+5) has rearranged so that the C lies 0.62 Å from a site of Ga, so its binding and levels aren't those of a plain pair on nearest sites.", "Be_Ga–C_O(+5) has a charge correction of 2.8 eV, so its energy is less sure.", "Be_Ga–C_O(+5) fits a point charge poorly, so its correction may be off by 0.2 eV, by a rough estimate.", "Be_Ga(+2) has a state in which atoms of the host have joined or left their sites to take the further holes, which isn't counted. It would lie under the less positive charges for a Fermi level below 0.79 eV.", "C_O(+5) has a charge correction of 3.4 eV, so its energy is less sure.", "C_O(+5) fits a point charge poorly, so its correction may be off by 0.2 eV, by a rough estimate.", "C_O(+2) has more of the host's atoms off their sites than at -2, so its further carriers may be held by the rearranged host as much as by the defect.", "C_O(+6) has a state in which atoms of the host have joined or left their sites, which isn't counted, whether the host or a guest holds the further holes. It would lie under the less positive charges for a Fermi level below 1.61 eV.", "In HSE06 the host traps a hole by itself, 0.24 eV from the band's edge, so a further one that a defect holds no more than 0.05 eV deeper isn't counted."]}, "run_times": ["search of many r²SCAN relaxations, four at a time, in the small cell, 16 runs (80 atoms): 520 to 3,145 s each on 16 vCPUs (AMD EPYC, Intel Xeon).", "r²SCAN relaxation, in the main cell, 88 runs: 52 to 572 s each on 8 vCPUs (AMD EPYC, Intel Xeon).", "HSE06 band edges, in the primitive cell (10 atoms): 16 s on 32 vCPUs (AMD EPYC).", "r²SCAN band edges, in the primitive cell, 2 runs (10 atoms): 4 to 44 s each on 32 vCPUs (AMD EPYC).", "HSE06 relaxation, in the main cell, 33 runs: 7 to 20 s each on one H100.", "r²SCAN relaxation, in the large cell: 58 s on 32 vCPUs (AMD EPYC).", "r²SCAN relaxation, in the large cell, 6 runs: 7 to 11 s each on one H100.", "PBE0 relaxation, in the main cell, 7 runs: 6 to 9 s each on one H100.", "PBE0 band edges, in the primitive cell (10 atoms): 13 s on 32 vCPUs (AMD EPYC)."]}